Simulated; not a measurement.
{"formula": "ZnCoSnF6", "space_group": "P312", "property": "refractive index and optical absorption", "method": {"name": "r²SCAN+U by independent particles, moved to HSE06's gap, without excitons, local fields, phonons or spin–orbit coupling", "program": "dft", "known_error": "We have no test on magnets, and in our tests on 54 other crystals with direct gaps over 1.2 eV, it missed the refractive index measured below the gap by 3% on average."}, "notes": ["In a magnet one shift for all transitions is crude, and those within an ion's own shell, which colour many such crystals, are missing.", "The onsets share the error of HSE06's gap. In our tests on 44 magnetic insulators of 3d metals, HSE06 missed the measured gap, mostly an edge of absorption, by 0.7 eV on average, and was usually too wide.", "The remaining notes are on the crystal's structure and ground state.", "In our tests on five chlorides and bromides, the gap in r²SCAN with a U was up to 1.5 eV too narrow. We have tested no fluoride, whose gap may be several eV too narrow.", "r²SCAN+U can choose the wrong magnetic order, or give one to a crystal that really has none."], "caution": "Some of these results are doubtful; see the notes after them.", "values": {"refractive_index_at_long_wavelengths": 1.66, "electronic_permittivity": 2.76, "refractive_index_at_589_nm": 1.69, "birefringence_at_long_wavelengths": 0.004, "birefringence_at_589_nm": 0.004, "abbe_number": 31, "onset_of_direct_absorption_at_1_per_μm_eV": 5.12, "onset_above_band_gap_eV": 0.58, "onset_of_direct_absorption_at_10_per_μm_eV": 5.32, "direct_absorption_at_589_nm_per_μm": 0, "efficiency_of_an_ideal_solar_cell_0.5_μm_thick_by_direct_absorption_percent": 0.0}, "structure": {"cell": {"a": 5.366, "c": 5.081}, "sites": [["Zn", "1a", 0, 0, 0], ["Co", "1c", "1/3", "2/3", 0], ["Sn", "1f", "2/3", "1/3", 0.5], ["F", "6l", 0.0252, 0.3317, 0.7851]], "relaxed_in": "r²SCAN+U (U = 2.3 eV on Co)", "starting_structure": "a calculated one from the Alexandria database"}, "ground_state": {"method": "r²SCAN+U", "program": "dft", "energy_above_hull_meV_per_atom": 54, "magnetic_order": "antiferromagnetic", "kind_of_order_is_decided_in_this_method": false}, "notes_on_the_results": {"notes": ["Every transition is moved up by 1.18 eV, which makes the least direct gap 4.70 eV, as in HSE06. The band gap in HSE06 is 4.54 eV, and without phonons nothing is absorbed between the two.", "The transition across r²SCAN+U's least direct gap is weak: its Kane energy 2|p|²/m is 0.02 eV, as a mean over polarisations (0.03 across c and 0.00 along c). The first transition at that point whose mean Kane energy is 1 eV or more lies 1.14 eV higher.", "Direct absorption that is under 1 per μm, but can still matter in a thick piece, begins at the least direct gap of 4.70 eV.", "Some polarisation reaches 1 per μm at 5.09 eV, and at 5.40 eV all of them do, a spread of 0.31 eV. By axis, it is first reached at 5.26 eV across c and 5.09 eV along c. In between, the strongest absorption falls back to 0.62 per μm, at 5.25 eV.", "Up to 12 eV, the mean ε₂, smoothed, has peaks of 3.0 at 6.2 eV, 3.1 at 7.0 eV and 2.4 at 9.3 eV.", "The order of its spins splits polarisations that the given structure makes alike, so the spread of the onsets is unsure, and the birefringence may owe something to that order.", "The remaining notes are on the crystal's structure and ground state.", "The magnetic order is undecided, since the lowest states are too close to rank with confidence.", "The gap depends on the order: in r²SCAN+U and on the same k-points, another state, with a net moment of 3.0 μB per formula unit, has a gap that is 0.09 eV narrower."]}, "run_times": {"this_property": ["HSE06 single point with band energies (18 atoms, 24 k-points, bands at 4 k-points, spin-polarised): 96 s on 16 vCPUs (AMD EPYC).", "r²SCAN+U single point with independent-particle optics, 2 runs (18 atoms, 192 k-points, spin-polarised): 64 s (1 k-point for the optics, 42 empty bands) and 24 min (65 empty bands) on 16 vCPUs (AMD EPYC).", "Together these used 7.2 vCPU-hours."]}}